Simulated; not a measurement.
{"formula": "LaScSi", "space_group": "P4/nmm", "property": "plasma frequency and Fermi velocity", "method": {"name": "r²SCAN", "program": "The DFT code and BoltzTraP2 26.3.1", "known_error": "In our tests on 28 metals, its plasma frequencies missed the measured ones by 13% in the median and were mostly too high, most of all in the magnets Fe and FeSn, at 1.7 and 2.6 times the measured."}, "notes": ["BoltzTraP2 interpolated the bands from 324 irreducible k-points. The sums over the Fermi surface are at 300 K, without spin–orbit coupling. The plasma frequency is Drude's, unscreened. All electrons are taken to have one mean free path λ, which isn't calculated. Correlations that make electrons heavier are left out.", "These are the figures of the magnetic order that is given, and can change much with that order.", "The remaining notes are on the crystal's structure and ground state.", "r²SCAN can give a metal moments that are too large, or that the real one lacks, and can choose the wrong order."], "structure": {"origin_choice": 2, "cell": {"a": 4.38, "c": 7.994}, "sites": [["La", "2c", 0.25, 0.25, 0.3581], ["Sc", "2a", 0.75, 0.25, 0], ["Si", "2c", 0.25, 0.25, 0.7722]], "relaxed_in": "r²SCAN", "starting_structure": "a calculated one from the Alexandria database"}, "values": {"plasma_frequency_eV": 2.33, "rms_fermi_velocity_1e5_m_per_s": 2.98, "resistivity_times_mean_free_path_1e-16_ohm_m2": 30.1, "lowest_plasma_frequency_eV": 2.3, "highest_plasma_frequency_eV": 2.39, "resistivity_times_mean_free_path_along_best_axis_1e-16_ohm_m2": 27.7, "resistivity_times_mean_free_path_along_worst_axis_1e-16_ohm_m2": 31.5, "spin_polarisation_of_current_percent": 23}, "ground_state": {"method": "r²SCAN", "program": "dft", "energy_above_hull_meV_per_atom": 0, "magnetic_order": "ferromagnetic"}, "notes_on_the_results": {"notes": ["The plasma frequency is 2.30 eV in the ab plane and 2.39 along c, with a root mean square of 2.33.", "The resistivity times λ is 31.5 × 10⁻¹⁶ Ω m² in the ab plane and 27.7 along c, with a harmonic mean of 30.1.", "The mean plasma frequency is 1.83 eV for the majority spin and 1.45 eV for the minority spin, which add in squares. In these sums the two spins have 0.25 and 0.36 states per eV and atom, with root-mean-square velocities of 3.65 and 2.41 × 10⁵ m/s. With one relaxation time, the current's spin polarisation is 23%, in favour of the majority spin."]}, "run_times": {"this_property": ["r²SCAN single point with band energies, 5 runs (6 atoms, 576 k-points, spin-polarised): from 19 s (bands at 147 k-points) to 31 s (bands at 320 k-points) on 16 vCPUs (Intel Xeon), summing to 2.0 min.", "BoltzTraP2, band interpolation and Boltzmann transport, 3 runs (6 atoms, 8 bands): from 3 s (60 irreducible k-points) to 3 s (324 irreducible k-points) on 4 vCPUs (Intel Xeon), summing to 9 s.", "Together these used 33 vCPU-minutes."]}}